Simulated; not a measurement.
{"fragment": "CH3CH2OH", "formula": "C2H6O", "covered_by": "CH2CHCHCH2*, 2 in the cell, or 1.8 a nm²", "face": "Mo(110)", "about": "Part of a network of reactions for the thermal atomic layer deposition of Mo on itself. The slab was cut from the crystal at rev-vdW-DF2's lattice (a = 3.149 Å), and is 6.7 Å thick, with its lowest 50% of atoms held. In rev-vdW-DF2's tests of this slab with Cl, CO and an adatom, a finer k-mesh than the energies' moved an energy of adsorption by up to 0.03 eV (1.5%), a wider cell (where the site was the same) by 0.02 eV (0.8%), and more held layers by 0.02 eV (0.9%), where the percentages are of those energies' mean size. ", "method": "Plane-wave PAW DFT in our DFT code. rev-vdW-DF2 made the structures and vibrations, from starts that learned potentials proposed, and r²SCAN+rVV10, optB88-vdW and RPBE are single points on those structures. optB88-vdW is close kin to rev-vdW-DF2, so their agreement shows little. RPBE has no dispersion, so it binds large fragments too weakly, to the slab and to each other. A star marks what is adsorbed. Energies are electronic, with no zero-point energy unless they say so. PET-MAD ran with D3 dispersion. The slab is Mo64, with its lowest 32 atoms held, in a cell of 1.12 nm² by 25 Å, with a dipole correction. Its k-mesh is 2×2 shifted for structures and 3×3 for energies, which are extrapolated from a Gaussian smearing of 0.2 eV. Each energy had a search for lower electronic states. rev-vdW-DF2's also tested for a magnet, and the other methods have spin only where it found one. In a bond or a structure the slab's atoms are marked (s) and the layer's (l), and z is from the slab's highest atom under the layer alone. Atoms count as bonded within 1.22 times the sum of their covalent radii plus 0.1 Å, and hollows of different stacking aren't told apart. Wavenumbers are with the slab held still, so by the reduced mass the stretch of a bond to one of its atoms is too low, by up to about half where that atom is much the lighter. The layer is held still too, so the stretch of a heavy atom's bond to one of its light atoms can be several times too low. The layer's copies are spectators, and whatever the equation names is added to them. Every structure has that same count, which stay whole on the slab but are arranged anew, and its energy is taken against the layer alone, as its own search arranged it, which needn't be the lowest way. What is added can squeeze the spectators into the rest of a small cell, which can cost more than on a wide face at this coverage. Only a metal atom that is added, bare or in a complex, may bond to spectators, and not if one of its ligands is their like. Any other bond to one counts as another species, and so as another step. Whether such a layer would form, or last at a process's temperature, isn't tested here.", "the_layer_alone_in_rev-vdW-DF2": {"copies_by_their_bonds": {"C to 2 Mo (×4); H to 1 Mo": 1, "C to 1 Mo; C to 2 Mo (×2); C to 3 Mo; H to 1 Mo (×2)": 1}}, "known_errors": ["Against 9 binding energies of H, O and small molecules on Ru, Rh and Ir, derived from measurements, the mean absolute error was 0.33 eV (29% of the mean size) in rev-vdW-DF2, 0.49 (43%) in r²SCAN+rVV10, 0.33 (29%) in optB88-vdW and 0.29 (25%) in RPBE. In rev-vdW-DF2, all of them were too strong. RPBE's error is mostly that of NH₃ and two alkanes, which it binds too weakly or not at all. In rev-vdW-DF2, 7 differences between them of over 0.2 eV (0.61 on average) were 25% off, and 100% had the right sign. So rev-vdW-DF2 missed our pass mark (0.2 eV and 25%, with differences under 50% off and 85% right in sign). Trends between faces are barely tested. No measured case had a halogen, a precursor or a large ligand, or was on Mo or a compound.", "That check is of clean faces. Among spectators only two values were checked, water's binding among O on Ru and CO's barrier to burning among O on Rh (with 0.44 of a layer, against the measured 0.5), and the mean absolute error was 0.18 eV (20% of the mean size) in rev-vdW-DF2, 0.33 (37%) in r²SCAN+rVV10, 0.18 (21%) in optB88-vdW and 0.27 (30%) in RPBE. These are too few for a pass.", "A lower arrangement may exist. A fragment that is no step's reactant has seldom had such a start.", "Of 161 random states and tops on covered faces, a search twice as long from another seed found one lower by over 0.1 eV for 29 (18%), by 1.12 eV at most, and only a higher one for 25. It found one for 1 of the 2 that had none.", "In 14 random cases with no spin in the narrower cells, VASP's r²SCAN+rVV10 gave the saddles' heights over their two ends within 0.008 eV of this program's on average (1.0% of their mean size), and 0.04 eV at worst."], "search": "The learned potential PET-MAD relaxed 56 starts, and then 32 changes to the lowest. Another learned potential relaxed the lowest again. DFT relaxed 5 of the proposed structures.", "reaction": "CH3CH2OH(g) → CH3CH2OH*", "its_energy_eV": {"covered": {"rev-vdW-DF2": -0.82, "r²SCAN+rVV10": -0.94, "optB88-vdW": -0.91, "RPBE": 0.04, "range": "0.98 eV, 145% of their mean size (0.12 eV without RPBE)", "signs": "differ, but only by RPBE's"}, "clean": {"rev-vdW-DF2": -0.92, "r²SCAN+rVV10": -1.08, "optB88-vdW": -0.96, "RPBE": -0.14}}, "rise_from_the_clean_face_eV": {"rev-vdW-DF2": 0.1, "r²SCAN+rVV10": 0.13, "optB88-vdW": 0.06, "RPBE": 0.18, "range": "0.12 eV, 102% of their mean size (0.07 eV without RPBE)", "signs": "agree"}, "in_rev-vdW-DF2": {"bonded": "O to 2 Mo", "bonded_on_the_clean_face": "O to 2 Mo", "bonds_to_the_slab_Å": {"O8–Mo(s)": [2.33, 2.37]}, "own_bonds_Å": {"C1–H2": 1.1, "C1–H3": 1.1, "C1–H4": 1.1, "C1–C5": 1.51, "C5–H6": 1.1, "C5–H7": 1.1, "C5–O8": 1.47, "O8–H9": 1.01}, "bader_charge_e": -0.06, "bader_charges_e": {"C1": 0.02, "H2": 0.02, "H3": 0.01, "H4": -0.0, "C5": 0.41, "H6": 0.03, "H7": 0.02, "O8": -1.14, "H9": 0.57}, "work_function_eV": {"the_layer_alone": 3.86, "with_it": 3.3}, "wavenumbers_cm-1": "46 69 103 152 192 232 319 454 675 782 816 978 1053 1087 1210 1271 1322 1358 1429 1432 1448 2930 2937 2979 3008 3010 3028", "to_the_nearest_spectators_Å": ["H9–C(l) 2.00", "H2–H(l) 2.48"], "structure_Å": "C1 0.00 0.00 3.81; H2 0.86 0.30 3.20; H3 -0.02 0.62 4.72; H4 0.13 -1.05 4.11; C5 -1.28 0.20 3.04; H6 -1.40 1.24 2.68; H7 -2.18 -0.08 3.60; O8 -1.27 -0.60 1.81; H9 -1.34 -1.59 1.98; Mo(s) -2.63 -0.37 -0.07; Mo(s) 0.14 -0.48 -0.09; C(l) -2.00 -3.46 2.18; H(l) 2.69 -0.88 2.01"}, "run_times": ["a search for a fragment's layers with the learned potential PET-MAD (114 atoms): 840 s on 16 vCPUs (AMD EPYC).", "anneals by molecular dynamics, and relaxations with a learned potential, and not DFT (84 atoms): 120 s on one shared H100.", "relaxations with a learned potential, and not DFT, 2 runs (84 to 93 atoms): 1 to 2 s each on one shared H100.", "rev-vdW-DF2 relaxation of a slab in our DFT code, 9 runs (84 to 93 atoms): 75 to 550 s each on 16 vCPUs (AMD EPYC).", "rev-vdW-DF2 single point on a slab in our DFT code, with a search for lower electronic states, 3 runs (84 to 93 atoms): 36 to 438 s each on 16 vCPUs (AMD EPYC).", "a search for a fragment's poses with the learned potential PET-MAD (73 atoms): 307 s on 16 vCPUs (AMD EPYC).", "a search for a fragment's poses among spectators with the learned potential PET-MAD (93 atoms): 263 s on 16 vCPUs (AMD EPYC).", "r²SCAN+rVV10 single point on a slab in our DFT code, with a search for lower electronic states, 2 runs (84 to 93 atoms): 217 to 227 s each on 16 vCPUs (AMD EPYC).", "optB88-vdW single point on a slab in our DFT code, with a search for lower electronic states, 2 runs (84 to 93 atoms): 92 to 94 s each on 16 vCPUs (AMD EPYC).", "RPBE single point on a slab in our DFT code, with a search for lower electronic states, 2 runs (84 to 93 atoms): 46 to 71 s each on 16 vCPUs (AMD EPYC).", "rev-vdW-DF2 force constants of an adsorbate by finite differences in our DFT code, 2 runs (93 atoms): 601 to 887 s each on 16 vCPUs (AMD EPYC)."]}